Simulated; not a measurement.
{"formula": "Li2BiPaO6", "space_group": "R-3", "property": "electric field gradients and quadrupole couplings", "method": {"name": "r²SCAN", "program": "dft", "known_error": "In our tests on 74 crystals, 83 quadrupole couplings of various elements lay typically 10% from the measured ones, and within 25% four times in five, though small ones can be far off."}, "notes": ["The gradients are for atoms at rest. Vzz is the tensor's principal value of largest size. A coupling is the size of eQVzz/h, for the isotope's tabulated quadrupole moment Q (Stone, IAEA, INDC(NDS)-0833, 2021, and for Bi arXiv:2503.19488). The gradients are calculated with harder PAW data than usual, which can change the gradients at elements other than Bi by about a tenth.", "Spin–orbit coupling is left out, which can move the gradients at and beside Bi and Pa. In our tests it moved some heavy elements' by next to nothing, and Bi's in Bi₂Se₃ by over half.", "The remaining notes are on the crystal's structure and ground state.", "Few compounds of Pa have been made, so a missing competing phase is likelier than usual.", "Where empty 5f levels set the gap, that in r²SCAN can be far narrower than a hybrid functional's, and we haven't tested it against measurement."], "structure": {"cell": {"a": 5.338, "c": 15.204}, "sites": [["Li", "6c", 0, 0, 0.285], ["Bi", "3a", 0, 0, 0], ["Pa", "3b", 0, 0, 0.5], ["O", "18f", 0.0028, 0.3568, 0.2552]], "relaxed_in": "r²SCAN", "starting_structure": "a calculated one from the Alexandria database"}, "values": {"sites": {"Li": {"Vzz_1e21_V_per_m2": 0.198, "asymmetry": 0.0, "isotope": "7Li", "quadrupole_coupling_size_MHz": 0.191, "highest_NQR_line_MHz": 0.096}, "Bi": {"Vzz_1e21_V_per_m2": 2.52, "asymmetry": 0.0, "Vzz_axis": "along c", "isotope": "209Bi", "quadrupole_coupling_size_MHz": 25.7, "highest_NQR_line_MHz": 4.28}, "Pa": {"Vzz_1e21_V_per_m2": -43.0, "asymmetry": 0.0}, "O": {"Vzz_1e21_V_per_m2": 9.29, "asymmetry": 0.1, "isotope": "17O", "quadrupole_coupling_size_MHz": 5.75, "highest_NQR_line_MHz": 1.72}}}, "ground_state": {"method": "r²SCAN", "program": "dft", "energy_above_hull_meV_per_atom": 25, "magnetic_order": "none"}, "notes_on_the_results": {"notes": ["By Löwdin's projections, Bi's p orbital along the axis of Vzz holds 0.55 electrons, and the two across it 0.57 each on average. These counts move charge from anions to cations, so they compare only between sites with like neighbours, and to about 0.03 electron. In our tests an imbalance of under 0.2 electron followed the gradient poorly."]}, "run_times": {"this_property": ["r²SCAN single point with electric field gradients (10 atoms, 7×7×7 k-mesh, 800 eV cutoff): 34 s on 4 vCPUs (Intel Xeon).", "r²SCAN single point (10 atoms, 7×7×7 k-mesh): 8 s on 4 vCPUs (AMD EPYC).", "Together these used 2.8 vCPU-minutes."]}}